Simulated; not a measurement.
{"formula": "FrBe2(BO3)F2", "space_group": "R32", "property": "band gap", "method": {"name": "HSE06, without phonons or spin–orbit coupling, but for the values that name the coupling", "program": "dft"}, "notes": ["HSE06's band edges were sought on its k-mesh, at points where the ground state's bands lie at or near their edges, and where its own levels pointed to a narrower gap. So a place that symmetry doesn't fix is usually taken from those bands, and is only rough.", "The change that spin–orbit coupling makes to the gap is from HSE06 made self-consistent with it.", "Coordinates of k are in the reciprocal axes of the conventional cell.", "The remaining notes are on the crystal's structure and ground state.", "Nearly all the compounds of Fr from which the hull is built are copies of like elements' compounds, so a missing competing phase is likelier than usual."], "values": {"band_gap_eV": 7.29, "gap_type": "indirect, but nearly direct", "valence_top_at": "near k = (0, 0, 1.17)", "conduction_bottom_at": "Γ", "least_direct_gap_eV": 7.31, "least_direct_gap_at": "Γ", "band_gap_with_spin_orbit_eV": 7.26, "gap_type_with_spin_orbit": "indirect", "least_direct_gap_with_spin_orbit_eV": 7.3}, "structure": {"cell": {"a": 4.464, "c": 22.026}, "sites": [["Fr", "3a", 0, 0, 0], ["Be", "6c", 0, 0, 0.1915], ["B", "3b", 0, 0, 0.5], ["O", "9e", 0.6923, 0, 0.5], ["F", "6c", 0, 0, 0.2612]], "relaxed_in": "r²SCAN", "starting_structure": "a guess, made by putting other elements into another crystal's structure, with its cell estimated from like compounds, by learned potentials and a fit to DFT's volumes"}, "ground_state": {"method": "r²SCAN", "program": "dft", "energy_above_hull_meV_per_atom": 0, "band_gap_eV": 6.18, "band_gap_with_spin_orbit_eV": 6.16, "magnetic_order": "none"}, "notes_on_the_results": {"on_the_method": {"known_error": "In our tests on 19 crystals other than halides to which it gave over 6 eV, HSE06 missed the measured gap, mostly an edge of absorption, by 0.65 eV on average, and was usually too narrow."}}, "run_times": {"this_property": ["HSE06 single point with band energies, 2 runs (9 atoms): 8 s (32 k-points, bands at 1 k-point) and 15 s (49 k-points, bands at 4 k-points) on 16 vCPUs (Intel Xeon).", "HSE06+SOC single point with band energies (9 atoms, 32 k-points, bands at 1 k-point): 71 s on 16 vCPUs (AMD EPYC).", "Together these used 25 vCPU-minutes."]}}